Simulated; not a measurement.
{"formula": "ZnTe", "space_group": "F-43m", "property": "a dopant's or impurity's charge states, levels and formation energy", "of": {"defect": "As on Zn's site"}, "series": ["Guests on Zn's site in ZnTe (F-43m)", "As on Zn's site in different crystals"], "results": {"r²SCAN+rVV10": {"method": {"name": "r²SCAN+rVV10 supercell at one k-point, searched from several starting structures in PBEsol, corrected for its size, and set against HSE06's band edges, with the energies of the states that are stable or nearly so from a larger supercell of 128 atoms", "program": "VASP 6.6.1 for the supercells and the alignment of the band edges, and our DFT code for the host's permittivities, gap in HSE06 and competing phases, with our own scripts for the search, the relaxations and the size correction", "known_error": "As it's run here, against 16 measured levels of s and p elements on a site (12 in Si or Ge), this method was 0.09 eV off on average, or 7% of the gap (34% at worst), where guessing mid-gap is 31% off. That passed our mark. It gave no value for 2 more. The tests of the method as it's run here weren't blind: the calculation, and our rules for which values count, were refined after results on those cases had been seen, though nothing was fitted to them. Formation energies were checked only for 8 interstitial 3d metals in Si, and were 0.43 eV (16%) from measured ones on average, and mostly too low.", "formation_energies": "They are VASP's, all shifted by under 0.01 eV, which is our DFT code's difference from it on single points at a charge of +1, each with its own elements. That is because VASP's PAW files here are lighter."}, "values": {"host_band_gap_in_HSE06_eV": 2.32, "stable_charges": [1, 0, -1, -3], "further_charges_may_be_stable": true, "transition_levels": [{"charges": "+1/0", "above_valence_band_eV": 1.23, "below_conduction_band_eV": 1.09}, {"charges": "0/-1", "above_valence_band_eV": 1.43, "below_conduction_band_eV": 0.89}, {"charges": "-1/-3", "above_valence_band_eV": 2.18, "below_conduction_band_eV": 0.14}], "formation_energy_with_fermi_level_at_valence_band_top_eV": {"+1": 0.57, "0": 1.8, "-1": 3.23, "-2": 5.47, "-3": 7.6}, "formation_energy_with_fermi_level_in_mid_gap_eV": 1.73, "growth_for_these_energies": {"favours_the_defect": "most", "chemical_potentials_from_elements_at_0_K_eV": {"As": 0.0, "Zn": -1.06}, "in_equilibrium_with": ["elemental As", "solid As₂Te₃ from the Materials Project"]}, "unpaired_electrons": {"+1": 0, "0": 1, "-1": 0, "-3": 0}, "capture_of_a_carrier": {"charge_before": 0, "captures": "hole", "zero_phonon_line_eV": 1.23, "relaxation_energy_eV": 0.66, "mean_phonon_energy_meV": 10, "huang_rhys_factor": 69.6, "classical_barrier_to_nonradiative_capture_eV": 0.12, "emission_peak_if_radiative_eV": 0.57, "emission_width_at_300_K_eV": 0.44}}, "bader_charges": {"method": "Bader's partition of r²SCAN+rVV10's density in our DFT code, on VASP's structures and spins, in units of e. They are usually much smaller than formal charges.", "by_the_cell's_charge": {"+1": {"guest": 0.25, "atom_that_it_replaces": 0.6, "nearest_neighbours": [{"element": "Te", "count": 4, "mean_charge": -0.42, "in_the_perfect_crystal": -0.6}]}, "0": {"guest": 0.11, "atom_that_it_replaces": 0.6, "nearest_neighbours": [{"element": "Te", "count": 4, "mean_charge": -0.48, "in_the_perfect_crystal": -0.6}]}, "−1": {"guest": -0.06, "atom_that_it_replaces": 0.6, "nearest_neighbours": [{"element": "Zn", "count": 1, "mean_charge": 0.53, "in_the_perfect_crystal": 0.6}, {"element": "Te", "count": 3, "mean_charge": -0.49, "in_the_perfect_crystal": -0.6}]}, "−3": {"guest": -0.47, "atom_that_it_replaces": 0.6, "nearest_neighbours": [{"element": "Zn", "count": 2, "mean_charge": 0.55, "in_the_perfect_crystal": 0.6}, {"element": "Te", "count": 2, "mean_charge": -0.54, "in_the_perfect_crystal": -0.6}]}}}, "second_code": {"method": "Our DFT code repeated the stable states in r²SCAN+rVV10 as single points on VASP's structures and spins, with its own PAW files and its own energies of the elements. It then searched each for a lower electronic state, with the spin free and the atoms held. The structures, the band edges, any change in a larger supercell and any hydrogen-like estimate are taken from the first calculation, so those aren't checked.", "levels_above_valence_band": {"(+1/0)": {"VASP_eV": 1.23, "dft_eV": 1.24, "difference_as_percent_of_the_gap": 0.3}, "(0/−1)": {"VASP_eV": 1.43, "dft_eV": 1.43, "difference_as_percent_of_the_gap": -0.2}, "(−1/−3)": {"VASP_eV": 2.18, "dft_eV": 2.18, "difference_as_percent_of_the_gap": -0.3}}, "formation_energy_from_the_elements_in_mid_gap": {"VASP_eV": 2.79, "dft_eV": 2.79, "difference_as_percent": 0.0}, "search_by_charge": {"+1": "It found no state more than 0.05 eV lower.", "0": "It found no state more than 0.05 eV lower.", "−1": "It found no state more than 0.05 eV lower.", "−3": "It found no state more than 0.05 eV lower."}}, "g0w0": {"method": "Our DFT code ran G₀W₀ from r²SCAN, without spin–orbit coupling, on the host's own cell, with a k-mesh of 4×4×4, and on the defect's closed shells, with the supercell's 54 sites and one k-point. A closed shell's quasiparticle gives the level with the atoms held, and our own code corrects that for the cell's size, taking its charge as a point. VASP's energy of the relaxation that follows is added where an electron leaves, and subtracted where one arrives. A level that takes several electrons at once is the mean of its steps. These levels weren't converged in the cell's size or checked against measurements, and a d or f level can depend strongly on the functional from which G₀W₀ starts.", "host's_gap_eV": 2.53, "levels": {"(+1/0)": {"r²SCAN+rVV10's_level_as_percent_of_HSE06's_gap": 53, "G₀W₀'s_level_above_its_valence_band_eV": 1.45, "as_percent_of_its_gap": 57, "steps": [{"from_charge": 1, "to_charge": 0, "G₀W₀'s_level_with_the_atoms_held_eV": 2.12, "r²SCAN+rVV10's_relaxation_energy_eV": 0.75, "change_in_a_larger_supercell_eV": 0.07}]}, "(0/−1)": {"r²SCAN+rVV10's_level_as_percent_of_HSE06's_gap": 62, "G₀W₀'s_level_above_its_valence_band_eV": 1.56, "as_percent_of_its_gap": 62, "steps": [{"from_charge": -1, "to_charge": 0, "G₀W₀'s_level_with_the_atoms_held_eV": 0.95, "r²SCAN+rVV10's_relaxation_energy_eV": 0.63, "change_in_a_larger_supercell_eV": -0.02}]}, "(−1/−3)": {"r²SCAN+rVV10's_level_as_percent_of_HSE06's_gap": 94, "G₀W₀'s_level_above_its_valence_band_eV": 2.44, "as_percent_of_its_gap": 96, "steps": [{"from_charge": -1, "to_charge": -2, "G₀W₀'s_level_with_the_atoms_held_eV": 3.06, "r²SCAN+rVV10's_relaxation_energy_eV": 0.81, "change_in_a_larger_supercell_eV": 0.28}, {"from_charge": -3, "to_charge": -2, "G₀W₀'s_level_with_the_atoms_held_eV": 2.08, "r²SCAN+rVV10's_relaxation_energy_eV": 0.34, "change_in_a_larger_supercell_eV": -0.08}]}}}}, "HSE06": {"method": {"name": "HSE06 supercell at one k-point, with the atoms relaxed from where r²SCAN+rVV10 left them after a search in PBEsol, and corrected for its size, with r²SCAN+rVV10's changes of energy in a larger supercell of 128 atoms", "program": "Our DFT code, after the semilocal runs in VASP 6.6.1, with our own scripts for the search, the relaxations and the size correction", "known_error": "As it's run here, against 18 measured levels of s and p elements on a site (13 in Si or Ge), this method was 0.08 eV off on average, or 9% of the gap (36% at worst), and mostly too high, where guessing mid-gap is 32% off. That passed our mark. The tests of the method as it's run here weren't blind: the calculation, and our rules for which values count, were refined after results on those cases had been seen, though nothing was fitted to them."}, "values": {"host_band_gap_eV": 2.32, "stable_charges": [1, 0, -1, -3], "further_charges_may_be_stable": true, "transition_levels": [{"charges": "+1/0", "above_valence_band_eV": 1.26, "below_conduction_band_eV": 1.07}, {"charges": "0/-1", "above_valence_band_eV": 1.48, "below_conduction_band_eV": 0.84}, {"charges": "-1/-3", "above_valence_band_eV": 2.19, "below_conduction_band_eV": 0.14}], "capture_of_a_carrier": {"charge_before": 0, "captures": "hole", "zero_phonon_line_eV": 1.26, "relaxation_energy_eV": 0.74, "mean_phonon_energy_meV": 11, "huang_rhys_factor": 70.0, "classical_barrier_to_nonradiative_capture_eV": 0.09, "emission_peak_if_radiative_eV": 0.52, "emission_width_at_300_K_eV": 0.46}}}, "DD-RSH-CAM": {"method": {"name": "DD-RSH-CAM supercell at one k-point, with the atoms relaxed from where r²SCAN+rVV10 left them after a search in PBEsol, and corrected for its size, with r²SCAN+rVV10's changes of energy in a larger supercell of 128 atoms", "program": "Our DFT code, after the semilocal runs in VASP 6.6.1, with our own scripts for the search, the relaxations and the size correction", "known_error": "As it's run here, against 16 measured levels of s and p elements on a site (13 in Si or Ge), this method was 0.10 eV off on average, or 10% of the gap (42% at worst), and mostly too high, where guessing mid-gap is 31% off. That passed our mark. It gave no value for 2 more. The tests of the method as it's run here weren't blind: the calculation, and our rules for which values count, were refined after results on those cases had been seen, though nothing was fitted to them."}, "values": {"host_band_gap_eV": 2.81, "stable_charges": [1, 0, -1, -3], "further_charges_may_be_stable": true, "transition_levels": [{"charges": "+1/0", "above_valence_band_eV": 1.42, "below_conduction_band_eV": 1.39}, {"charges": "0/-1", "above_valence_band_eV": 1.72, "below_conduction_band_eV": 1.09}, {"charges": "-1/-3", "above_valence_band_eV": 2.36, "below_conduction_band_eV": 0.45}], "capture_of_a_carrier": {"charge_before": 0, "captures": "hole", "zero_phonon_line_eV": 1.42, "relaxation_energy_eV": 0.72, "mean_phonon_energy_meV": 10, "huang_rhys_factor": 73.4, "classical_barrier_to_nonradiative_capture_eV": 0.17, "emission_peak_if_radiative_eV": 0.7, "emission_width_at_300_K_eV": 0.46}}}}, "formation_energy_from_the_elements_in_mid_gap": {"about": "The guest comes from its element at 0 K, and any atom that it replaces returns to its own, so no compound limits their chemical potentials. The Fermi level is in the middle of HSE06's gap, and each method has its own lowest charge there. The elements have r²SCAN's structures and magnetic orders in each method, but for weak moments and moves worth under 0.05 eV, and any change that r²SCAN found in a larger supercell is added in each. Unless it's noted otherwise, the r²SCAN and rev-vdW-DF2 values are VASP's, shifted by our DFT code's difference from it on single points in r²SCAN. The HSE06 value comes from the same code and supercells as its levels, with no dispersion forces. The rev-vdW-DF2 value comes from single points in VASP on r²SCAN's structures and spins, at each charge within 0.5 eV of the lowest in r²SCAN. HSE06's and rev-vdW-DF2's formation energies haven't been checked against measurements.", "r²SCAN+rVV10": {"program": "VASP, shifted towards our DFT code", "charge": 1, "energy_eV": 2.79}, "HSE06": {"program": "our DFT code", "charge": 1, "energy_eV": 3.04, "by_charge_with_fermi_level_at_valence_band_top_eV": {"+1": 1.88, "0": 3.14, "−1": 4.62, "−3": 9.0}}, "rev-vdW-DF2": {"program": "VASP, shifted towards our DFT code", "charge": 1, "energy_eV": 2.43}, "agreement": {"on_the_sign": "they agree", "spread_eV": 0.61, "spread_as_percent_of_the_mean_size": 22}}, "explaining_quantities": {"about": "These are for the first supercell, and the charges that came out stable, except those whose energy is only an estimate. Each functional relaxes from the last one's structure, and stops once it's predicted to gain under 8 meV more (16 in r²SCAN, after its first step), so distances may be a few hundredths of an Å off its own minimum, or still the last one's. One k-point can split bonds that should be equal, by as much as 6% for a soft centre in a narrow gap, and so a splitting of that size doesn't show a real distortion. A guest's move off its site may be false too. Orbitals are Kohn–Sham ones at the supercell's one k-point, which misses the band edges, and count from that functional's own valence-band top with no correction for the cell's charge, so they aren't transition levels. The nearest atoms needn't all be bonded.", "host_band_edges_on_r²SCAN+rVV10's_structure_with_the_mean_potentials_aligned": {"r²SCAN+rVV10": {"valence_band_top_eV": 0.0, "conduction_band_bottom_eV": 1.84}, "HSE06": {"valence_band_top_eV": -0.28, "conduction_band_bottom_eV": 2.05}}, "host_static_permittivity_in_r²SCAN_principal_values": [10.3, 10.3, 10.3], "r²SCAN+rVV10": {"moments_and_shares": "within VASP's atomic spheres", "nearest_atoms_of_the_replaced_atom_Å": {"Te": [2.63, 2.63, 2.64, 2.64]}, "by_charge": {"+1": {"no_atom_moved_in_this_functional": true, "nearest_atoms_Å": {"Te": [2.73, 2.75, 2.82, 2.82]}, "largest_move_of_a_host_atom_Å": 0.27, "the_cell's_moment_μB": 0, "highest_filled_orbital": {"eV": -0.14, "percent_on_the_guest": 5}, "lowest_empty_orbital": {"eV": 1.61, "percent_on_the_guest": 41}}, "0": {"no_atom_moved_in_this_functional": true, "nearest_atoms_Å": {"Te": [2.71, 2.76, 2.77, 3.22]}, "guest_off_its_site_Å": 0.86, "largest_move_of_a_host_atom_Å": 0.35, "the_cell's_moment_μB": 1, "moment_on_the_guest_μB": 0.33, "highest_filled_orbital": {"eV": 0.56, "percent_on_the_guest": 42}, "lowest_empty_orbital": {"eV": 1.51, "percent_on_the_guest": 51}}, "-1": {"nearest_atoms_Å": {"Zn": [2.42], "Te": [2.73, 2.77, 2.84]}, "guest_off_its_site_Å": 0.98, "largest_move_of_a_host_atom_Å": 1.22, "the_cell's_moment_μB": 0, "highest_filled_orbital": {"eV": 0.56, "percent_on_the_guest": 25}, "lowest_empty_orbital": {"eV": 1.96, "percent_on_the_guest": 34}}, "-3": {"nearest_atoms_Å": {"Zn": [2.38, 2.43], "Te": [2.73, 2.87]}, "guest_off_its_site_Å": 1.61, "largest_move_of_a_host_atom_Å": 1.42, "the_cell's_moment_μB": 0, "highest_filled_orbital": {"eV": 1.05, "percent_on_the_guest": 35}, "lowest_empty_orbital": {"eV": 2.57, "percent_on_the_guest": 0}}}}, "HSE06": {"moments_and_shares": "Hirshfeld's and Voronoi's, in our DFT code", "nearest_atoms_of_the_replaced_atom_Å": {"Te": [2.63, 2.63, 2.64, 2.64]}, "by_charge": {"+1": {"nearest_atoms_Å": {"Te": [2.68, 2.7, 2.79, 2.79]}, "largest_move_of_a_host_atom_Å": 0.24, "the_cell's_moment_μB": 0, "highest_filled_orbital": {"eV": -0.01, "percent_on_the_guest": 12}, "lowest_empty_orbital": {"eV": 2.18, "percent_on_the_guest": 37}}, "0": {"no_atom_moved_in_this_functional": true, "nearest_atoms_Å": {"Te": [2.71, 2.76, 2.77, 3.22]}, "guest_off_its_site_Å": 0.86, "largest_move_of_a_host_atom_Å": 0.35, "the_cell's_moment_μB": 1, "moment_on_the_guest_μB": 0.57, "highest_filled_orbital": {"eV": 0.55, "percent_on_the_guest": 39}, "lowest_empty_orbital": {"eV": 1.95, "percent_on_the_guest": 49}}, "-1": {"nearest_atoms_Å": {"Zn": [2.45], "Te": [2.71, 2.76, 2.84]}, "guest_off_its_site_Å": 0.95, "largest_move_of_a_host_atom_Å": 1.21, "the_cell's_moment_μB": 0, "highest_filled_orbital": {"eV": 0.62, "percent_on_the_guest": 23}, "lowest_empty_orbital": {"eV": 2.53, "percent_on_the_guest": 32}}, "-3": {"nearest_atoms_Å": {"Zn": [2.39, 2.42], "Te": [2.73, 2.86]}, "guest_off_its_site_Å": 1.61, "largest_move_of_a_host_atom_Å": 1.44, "the_cell's_moment_μB": 0, "highest_filled_orbital": {"eV": 1.08, "percent_on_the_guest": 36}, "lowest_empty_orbital": {"eV": 3.1, "percent_on_the_guest": 0}}}}, "DD-RSH-CAM": {"moments_and_shares": "Hirshfeld's and Voronoi's, in our DFT code", "nearest_atoms_of_the_replaced_atom_Å": {"Te": [2.63, 2.63, 2.64, 2.64]}, "by_charge": {"+1": {"nearest_atoms_Å": {"Te": [2.69, 2.71, 2.8, 2.8]}, "largest_move_of_a_host_atom_Å": 0.27, "the_cell's_moment_μB": 0, "highest_filled_orbital": {"eV": 0.04, "percent_on_the_guest": 12}, "lowest_empty_orbital": {"eV": 2.46, "percent_on_the_guest": 37}}, "0": {"nearest_atoms_Å": {"Te": [2.69, 2.75, 2.76, 3.19]}, "guest_off_its_site_Å": 0.94, "largest_move_of_a_host_atom_Å": 0.37, "the_cell's_moment_μB": 1, "moment_on_the_guest_μB": 0.56, "highest_filled_orbital": {"eV": 0.63, "percent_on_the_guest": 39}, "lowest_empty_orbital": {"eV": 2.23, "percent_on_the_guest": 48}}, "-1": {"nearest_atoms_Å": {"Zn": [2.47], "Te": [2.69, 2.74, 2.83]}, "guest_off_its_site_Å": 0.98, "largest_move_of_a_host_atom_Å": 1.17, "the_cell's_moment_μB": 0, "highest_filled_orbital": {"eV": 0.75, "percent_on_the_guest": 25}, "lowest_empty_orbital": {"eV": 2.85, "percent_on_the_guest": 32}}, "-3": {"nearest_atoms_Å": {"Zn": [2.4, 2.44], "Te": [2.73, 2.85]}, "guest_off_its_site_Å": 1.62, "largest_move_of_a_host_atom_Å": 1.46, "the_cell's_moment_μB": 0, "highest_filled_orbital": {"eV": 1.21, "percent_on_the_guest": 37}, "lowest_empty_orbital": {"eV": 3.48, "percent_on_the_guest": 0}}}}}, "structure": {"host": {"relaxed_in": "r²SCAN+rVV10", "relaxed_by": "our DFT code", "cell": {"a": 6.081}, "sites": [["Zn", "4a", 0, 0, 0], ["Te", "4c", 0.25, 0.25, 0.25]], "starting_structure": "a measured one from the Crystallography Open Database"}, "defect_in_r²SCAN+rVV10": {"supercell_vectors_Å": [[9.122, 0.0, -9.122], [0.0, 9.122, -9.122], [9.122, 9.122, 0.0]], "the_16_nearest_atoms_from_the_guest_by_charge_Å": {"+1": [["Te", 1.54, 1.66, 1.54], ["Te", -1.52, 1.72, -1.52], ["Te", -1.66, -1.46, 1.74], ["Te", 1.75, -1.47, -1.66], ["Zn", 0.05, -2.94, -3.04], ["Zn", -3.05, -2.94, 0.05], ["Zn", -3.02, 0.08, -3.02], ["Zn", 0.04, -2.94, 3.12], ["Zn", 3.12, -2.95, 0.04], ["Zn", 3.07, 0.06, 3.07], ["Zn", 0.1, 3.2, -3.04], ["Zn", -3.04, 3.2, 0.1], ["Zn", 3.17, 0.2, -3.09], ["Zn", -3.09, 0.2, 3.17], ["Zn", -0.04, 3.18, 3.09], ["Zn", 3.09, 3.18, -0.04]], "0": [["Te", -1.16, 2.17, -1.15], ["Te", -1.31, -1.04, 2.19], ["Te", 2.21, -1.04, -1.3], ["Te", 1.81, 1.96, 1.8], ["Zn", 0.48, -2.48, -2.66], ["Zn", -2.67, -2.49, 0.48], ["Zn", -2.64, 0.58, -2.65], ["Te", -1.05, -3.91, -1.05], ["Zn", 0.44, -2.47, 3.54], ["Te", -1.06, -0.93, -4.12], ["Te", -4.12, -0.93, -1.07], ["Zn", 3.55, -2.48, 0.44], ["Zn", 0.51, 3.65, -2.61], ["Zn", -2.61, 3.65, 0.51], ["Zn", -2.68, 0.68, 3.6], ["Zn", 3.6, 0.68, -2.68]], "-1": [["Zn", -0.39, -1.61, -1.77], ["Te", -1.23, 2.2, -1.03], ["Te", -1.44, -0.9, 2.18], ["Te", 2.25, -1.05, -1.38], ["Te", 1.69, 2.17, 1.95], ["Zn", -2.91, -2.41, 0.63], ["Zn", -2.82, 0.77, -2.59], ["Te", -1.3, -3.86, -0.88], ["Zn", 3.49, -2.3, 0.51], ["Zn", 0.28, -2.28, 3.61], ["Te", -1.25, -0.76, -4.06], ["Zn", 3.54, 0.84, -2.53], ["Te", -4.26, -0.79, -0.97], ["Zn", 0.38, 3.76, -2.46], ["Zn", -2.64, 3.74, 0.62], ["Zn", -2.73, 0.82, 3.66]], "-3": [["Zn", -1.86, -1.2, -0.85], ["Zn", 0.6, -1.37, 1.91], ["Te", -2.01, -0.43, 1.8], ["Te", 2.0, -0.2, -2.05], ["Te", 1.89, 2.76, 0.76], ["Te", -0.84, 2.79, -2.01], ["Te", 2.14, -3.27, 0.85], ["Te", -0.93, -3.27, -2.19], ["Zn", 3.63, -1.72, -0.7], ["Zn", 0.64, -1.72, -3.66], ["Zn", -2.8, 1.72, 2.72], ["Te", 2.04, -0.17, 3.85], ["Zn", 3.5, 1.49, 2.35], ["Te", -3.94, -0.15, -2.15], ["Zn", -2.43, 1.51, -3.6], ["Zn", 0.59, -4.75, -0.64]]}}}, "notes": {"on all the methods": ["Charges from +3 to −3 were calculated, in a supercell of 54 atoms whose images lie 12.9 Å apart. There, at one mean-value k-point, away from Γ, VASP relaxed 100 defect structures with PBEsol, and then, with r²SCAN+rVV10, the best at each charge that the defect held. A relaxation stops, often at its first step in the second functional, once it is predicted to gain under 4 meV more in the first or 8 meV in the second (16 after its first step), and that gain is counted. One that runs out of steps may have up to 50 meV left. The size correction (after Kumagai and Oba) uses a static permittivity of 10.3. Of the structures in PBEsol, 60 began from random distortions, at charges of +1, 0, −1, −2 and −3. Where PBEsol left other forms near the best there, the lowest few were relaxed in r²SCAN+rVV10 too. Last, seven in PBEsol began from the best structure of a nearby charge. That stage, with its finds carried to nearby charges, lowered the first supercell's own state by 0.31 eV at −1. Since the first supercell's size can decide between close structures, five more of them, at charges of −1, −2 and −3, were relaxed in r²SCAN+rVV10 in a larger one too. No clearly lower state came of that.", "Only the nearest neighbours are listed, so longer bonds may be left out.", "Every value leaves out spin–orbit coupling, which in r²SCAN+rVV10 narrows the host's gap by 0.27 eV (15%).", "The host was relaxed with its symmetry kept. On a coarser k-mesh that both codes took, VASP's gap with the supercell's PAW files differs from our DFT code's in HSE06 by −0.140 eV (−6.0%), and in DD-RSH-CAM by −0.109 eV (−3.9%). The conduction-band bottom is set by our DFT code's gap, so depths below it from VASP's cells would change by as much against VASP's own.", "DD-RSH-CAM's share of exact exchange comes from the electronic permittivity in r²SCAN, and wasn't made self-consistent. Fitted to the screening in the random-phase approximation on r²SCAN's bands, its inverse range is 1.19 Å⁻¹.", "The search can still miss a lower structure. In 91 settled defects of a random sample, twelve further random starting structures at each charge that they held lowered the least energy at some Fermi level by over 0.1 eV in 11, in r²SCAN's first supercell. The median of those falls was 0.4 eV (17% of the gap), and the largest 1.9 eV. Counting unstable charges too, 27 of 424 states fell by over 0.1 eV. This record's values include no such further random structures.", "At a charge of −1, the stage with random starts replaced the search's earlier state, for a gain of under 0.5 eV. That earlier state may not have gone on to any larger supercell or hybrid, where it could be the lower. ", "To scale any error here, 0.1 eV is 4.3% of this crystal's gap in HSE06. The tests and other runs of ours that the methods' notes cite mostly used earlier builds of the programs."], "on r²SCAN+rVV10": ["Aligned by the mean electrostatic potential, HSE06's valence-band top lies 0.28 eV below r²SCAN+rVV10's, and its conduction-band bottom 0.21 eV above r²SCAN+rVV10's, whose gap is 1.84 eV with the supercell's settings. Unless it is said below, a deep level stays put while those edges move, so its depth changes by that edge's shift.", "With r²SCAN+rVV10, VASP also relaxed the states that are stable or nearly so in a larger supercell, of 128 atoms whose images lie 17.2 Å apart, and corrected them likewise. That changed their energies by +0.07 eV at +1, +0.14 eV at 0, +0.12 eV at −1, +0.40 eV at −2 and +0.32 eV at −3. The results include those changes, while the structures and the relaxation that follows a capture are the first cell's. Any other charge takes the change of the nearest one that was repeated. Counting from the valence-band top, the first cell alone gave (+1/0) at 1.16 eV; (0/−1) at 1.46 eV; (−1/−2) at 1.96 eV; (−2/−3) at 2.20 eV. A still larger cell might move (−1/−3) by up to as much again, either way.", "The level (−1/−3) takes more than one electron at once, but there the charge −2 lies 0.06 eV higher, so near that a negative U isn't shown.", "At a charge of +1, it has 4 Te at 2.73 to 2.82 Å, where Zn had 4 Te at 2.63 Å. At a charge of 0, with one unpaired electron and 61% of the atoms' spin on one As, it has 4 Te at 2.71 to 3.22 Å, where Zn had 4 Te at 2.63 Å, and lies 0.9 Å off the site. At a charge of −1, it has 1 Zn at 2.42 Å and 3 Te at 2.73 to 2.84 Å, where Zn had 4 Te at 2.63 Å (of which 1 Te is now 3.37 Å away), and lies 1.0 Å off the site, and one Zn atom has moved 1.2 Å towards the defect's site. At a charge of −3, it has 2 Zn at 2.38 to 2.43 Å and 2 Te at 2.73 to 2.87 Å, where Zn had 4 Te at 2.63 Å (of which 2 Te are now 3.43 to 3.54 Å away), and lies 1.6 Å off the site, and one Te atom has moved 1.4 Å away from the defect's site, and two Te have formed a bond of 3.28 Å.", "At a charge of 0 the defect can capture a hole from the valence-band top, which frees 1.23 eV. The atoms then move, by 7.7 amu^½ Å in mass-weighted distance, and give 0.66 eV to phonons, so the emission peaks at 0.57 eV. Of that relaxation, 0.04 eV is the correction for the cell's size, mostly for the ions' polarisation beyond it. The motion and its forces are only those within the cell. By the forces that set off that motion, the phonons' mean energy is 10 meV, and so the Huang–Rhys factor is 70. That makes the band 0.19 eV wide at half its height in the cold, and 0.44 eV at 300 K. The two states' parabolas cross 0.12 eV up, which is the classical barrier to capture without light. Any error in HSE06's gap passes into these energies. Stiff modes rule the phonons' mean energy, so the Huang–Rhys factor is a lower bound. In our tests of an earlier version of this method in GaN, emission peaks were 0.15 to 0.9 eV too low, or 4 to 26% of its gap.", "That near the conduction-band bottom, and at so high a charge, (−1/−3) may not lie in the gap at all, given the error of the correction for the cell's size.", "The level (−1/−3) lies inside r²SCAN's own conduction band, and would leave the gap if it moved with that edge to HSE06's. The charge 0 is stable by only 0.10 eV, which is within this method's error, so it may not be stable at all.", "The chemical potentials rest on energies at 0 K in r²SCAN+rVV10, by our DFT code, of the elements, the host and any competing phases, each relaxed within its symmetry and searched for lower magnetic states in small cells. Those phases were picked from lists of known and predicted crystals by earlier calculations and learned potentials' estimates, so one may have been missed. Unmeasured cells that seem to be only the host with a little of the guest weren't counted."], "on HSE06": ["Our DFT code then relaxed the perfect cell and six of the defect's structures in HSE06, on the same lattice but without dispersion forces. The perfect cell's atoms hardly moved. The valence-band top is the perfect cell's highest level, moved by HSE06's step from its k-point to the true top, and the gap of 2.3 eV is HSE06's by our DFT code.", "At each structure's end our DFT code searched for a lower electronic state, with the net spin free. The atoms were held in that search, so it can miss a state that is lower only once they have moved. For the states that count it found none more than 0.03 eV lower.", "With r²SCAN+rVV10, VASP also relaxed the states that are stable or nearly so in a larger supercell, of 128 atoms whose images lie 17.2 Å apart, and corrected them likewise. That changed their energies by +0.07 eV at +1, +0.14 eV at 0, +0.12 eV at −1, +0.40 eV at −2 and +0.32 eV at −3. HSE06 wasn't run in that cell, and its energies at those charges are given the same changes. A still larger cell might move a level by up to as much again, either way. Any other charge takes the change of the nearest one that was repeated.", "As the Fermi level rises through the gap, the defect's charge goes from +1 to 0, then −1, then −3. (+1/0) lies 1.26 eV above the valence-band top and 1.07 eV below the conduction-band bottom. (0/−1) lies 1.48 eV above the valence-band top and 0.84 eV below the conduction-band bottom. (−1/−3) lies 2.19 eV above the valence-band top and 0.14 eV below the conduction-band bottom. It takes more than one electron at once, but there the charge −2 lies 0.07 eV higher, so near that a negative U isn't shown.", "Counting from the valence-band top, the study from r²SCAN+rVV10's energies, in the same gap, has (+1/0) at 1.23 eV; (0/−1) at 1.43 eV; (−1/−3) at 2.18 eV.", "At a charge of +1, it has 4 Te at 2.68 to 2.79 Å, where Zn had 4 Te at 2.63 Å. At a charge of 0, with one unpaired electron and 56% of the atoms' spin on one As, it has 4 Te at 2.71 to 3.22 Å, where Zn had 4 Te at 2.63 Å, and lies 0.9 Å off the site. At a charge of −1, it has 1 Zn at 2.45 Å and 3 Te at 2.71 to 2.84 Å, where Zn had 4 Te at 2.63 Å (of which 1 Te is now 3.31 Å away), and lies 1.0 Å off the site, and one Zn atom has moved 1.2 Å towards the defect's site. At a charge of −3, it has 2 Zn at 2.39 to 2.42 Å and 2 Te at 2.73 to 2.86 Å, where Zn had 4 Te at 2.63 Å (of which 2 Te are now 3.41 to 3.50 Å away), and lies 1.6 Å off the site, and one Te atom has moved 1.4 Å away from the defect's site, and two Te have formed a bond of 3.25 Å.", "The defect's own relaxation in HSE06 gained 0.01 eV at +1, 0.00 eV at 0, 0.01 eV at −1, 0.01 eV at −2 and 0.02 eV at −3.", "At a charge of 0 the defect can capture a hole from the valence-band top, which frees 1.26 eV. The atoms then move, by 7.6 amu^½ Å in mass-weighted distance, and give 0.74 eV to phonons, so the emission peaks at 0.52 eV. Of that relaxation, 0.04 eV is the correction for the cell's size, mostly for the ions' polarisation beyond it. The motion and its forces are only those within the cell. By the forces that set off that motion, the phonons' mean energy is 11 meV, and so the Huang–Rhys factor is 70. That makes the band 0.21 eV wide at half its height in the cold, and 0.46 eV at 300 K. The two states' parabolas cross 0.09 eV up, which is the classical barrier to capture without light. Any error in HSE06's gap passes into these energies. Stiff modes rule the phonons' mean energy, so the Huang–Rhys factor is a lower bound. This hybrid's light, as it's calculated here, wasn't checked against measurement.", "That near the conduction-band bottom, and at so high a charge, (−1/−3) may not lie in the gap at all, given the error of the correction for the cell's size.", "The charge 0 is stable by only 0.11 eV, which is within this method's error, so it may not be stable at all."], "on DD-RSH-CAM": ["Our DFT code then relaxed the perfect cell and six of the defect's structures in DD-RSH-CAM, on the same lattice but without dispersion forces. The perfect cell's atoms hardly moved. The valence-band top is the perfect cell's highest level, moved by DD-RSH-CAM's step from its k-point to the true top, and the gap of 2.8 eV is DD-RSH-CAM's by our DFT code. DD-RSH-CAM's share of exact exchange falls from 100% at short range to 13% at long range, which is the inverse of the crystal's electronic permittivity, and is half way between at 0.4 Å.", "At each structure's end our DFT code searched for a lower electronic state, with the net spin free. The atoms were held in that search, so it can miss a state that is lower only once they have moved. For the states that count it found none more than 0.03 eV lower.", "With r²SCAN+rVV10, VASP also relaxed the states that are stable or nearly so in a larger supercell, of 128 atoms whose images lie 17.2 Å apart, and corrected them likewise. That changed their energies by +0.07 eV at +1, +0.14 eV at 0, +0.12 eV at −1, +0.40 eV at −2 and +0.32 eV at −3. DD-RSH-CAM wasn't run in that cell, and its energies at those charges are given the same changes. A still larger cell might move a level by up to as much again, either way. Any other charge takes the change of the nearest one that was repeated.", "As the Fermi level rises through the gap, the defect's charge goes from +1 to 0, then −1, then −3. (+1/0) lies 1.42 eV above the valence-band top and 1.39 eV below the conduction-band bottom. (0/−1) lies 1.72 eV above the valence-band top and 1.09 eV below the conduction-band bottom. (−1/−3) lies 2.36 eV above the valence-band top and 0.45 eV below the conduction-band bottom. It takes more than one electron at once, but there the charge −2 lies 0.02 eV higher, so near that a negative U isn't shown.", "Counting from the valence-band top, the study from r²SCAN+rVV10's energies, in HSE06's gap of 2.3 eV, has (+1/0) at 1.23 eV; (0/−1) at 1.43 eV; (−1/−3) at 2.18 eV. That puts (+1/0) 1.09 eV, (0/−1) 0.89 eV and (−1/−3) 0.14 eV below HSE06's conduction-band bottom.", "At a charge of +1, it has 4 Te at 2.69 to 2.80 Å, where Zn had 4 Te at 2.63 Å. At a charge of 0, with one unpaired electron and 56% of the atoms' spin on one As, it has 4 Te at 2.69 to 3.19 Å, where Zn had 4 Te at 2.63 Å, and lies 0.9 Å off the site. At a charge of −1, it has 1 Zn at 2.47 Å and 3 Te at 2.69 to 2.83 Å, where Zn had 4 Te at 2.63 Å (of which 1 Te is now 3.31 Å away), and lies 1.0 Å off the site, and one Zn atom has moved 1.2 Å towards the defect's site. At a charge of −3, it has 2 Zn at 2.40 to 2.44 Å and 2 Te at 2.73 to 2.85 Å, where Zn had 4 Te at 2.63 Å (of which 2 Te are now 3.38 to 3.46 Å away), and lies 1.6 Å off the site, and one Te atom has moved 1.5 Å away from the defect's site, and two Te have formed a bond of 3.25 Å.", "The defect's own relaxation in DD-RSH-CAM gained 0.03 eV at +1, 0.02 eV at 0, 0.05 eV at −1, 0.05 eV at −2 and 0.08 eV at −3.", "At a charge of 0 the defect can capture a hole from the valence-band top, which frees 1.42 eV. The atoms then move, by 8.5 amu^½ Å in mass-weighted distance, and give 0.72 eV to phonons, so the emission peaks at 0.70 eV. Of that relaxation, 0.05 eV is the correction for the cell's size, mostly for the ions' polarisation beyond it. The motion and its forces are only those within the cell. By the forces that set off that motion, the phonons' mean energy is 10 meV, and so the Huang–Rhys factor is 73. That makes the band 0.20 eV wide at half its height in the cold, and 0.46 eV at 300 K. The two states' parabolas cross 0.17 eV up, which is the classical barrier to capture without light. Any error in DD-RSH-CAM's gap passes into these energies. Stiff modes rule the phonons' mean energy, so the Huang–Rhys factor is a lower bound. This hybrid's light, as it's calculated here, wasn't checked against measurement."]}, "run_times": ["HSE06 single point, with a search for lower states, in our DFT code, 2 runs (54 atoms): 269 to 334 s each on 8 vCPUs (AMD EPYC, Intel Xeon).", "HSE06 relaxation, with a search for lower states, in our DFT code, 7 runs (54 atoms): 138 to 944 s each on 8 vCPUs (AMD EPYC, Intel Xeon).", "HSE06 band edges of the host in our DFT code (2 atoms): 6 s on 16 vCPUs (AMD EPYC).", "DD-RSH-CAM single point, with a search for lower states, in our DFT code, 2 runs (54 atoms): 283 to 371 s each on 8 vCPUs (AMD EPYC, Intel Xeon).", "DD-RSH-CAM relaxation, with a search for lower states, in our DFT code, 7 runs (54 atoms): 108 to 2,279 s each on 8 vCPUs (AMD EPYC, Intel Xeon).", "DD-RSH-CAM band edges of the host in our DFT code (2 atoms): 7 s on 16 vCPUs (AMD EPYC).", "HSE06 single point of a reference in our DFT code, 2 runs (2 atoms): 15 to 28 s each on 8 vCPUs (AMD EPYC).", "r²SCAN+rVV10 single point, with a search for lower states, in our DFT code, 5 runs (54 atoms): 44 to 82 s each on 8 vCPUs (AMD EPYC, Intel Xeon).", "r²SCAN+rVV10 single point of a reference in our DFT code, 2 runs (2 atoms): 4 to 8 s each on 8 vCPUs (AMD EPYC, Intel Xeon).", "G₀W₀ of the host in our DFT code (2 atoms): 16 s on 16 vCPUs (Intel Xeon).", "G₀W₀ of a doped supercell in our DFT code, 3 runs (54 atoms): 88 to 93 s each on 16 vCPUs (AMD EPYC)."]}